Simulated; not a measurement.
{"material": "amorphous SiO₂/largely crystalline HfO₂ with an oxide layer of 50% W and 50% Zr, at 10.9×10¹⁴ cations/cm²", "family": "thinner and thicker dipole layers between amorphous silica and largely crystalline hafnia", "design": {"dopant": "Zr", "codopant": "W", "share": 50, "cations": 12}, "added_cations_1e14_per_cm2": {"W": 5.44, "Zr": 5.44}, "method": "Learned potentials made this structure. NEP89 quenched the two films, and PET-MAD relaxed them, and then, with every mass set to 25 u, melted the middle of the stack at 5000 K, held it at 3200 K for 4.5 ps, cooled it to 1400 K in 9 ps and then to 100 K, and relaxed it. r²SCAN at 500 eV (PAW, Γ point, dipole correction) then relaxed it for up to 12 steps, towards 0.12 eV/Å. Atoms tagged 0 stayed where the potentials put them, and those tagged 2 moved as one body. The undoped stacks' and crystalline oxides' values were calculated beforehand in the DFT code, with the same PAW files. A threshold shift is the vacuum step of a blank, which is the same stack with a layer of HfO₂, less this stack's. The blank's layer has as many cations as this one. What HSE06 adds to the blank is taken from a blank with eight. No cell was tested for whether bonds still join the silica to the hafnia.", "check_against_measurements": "At this dose the method failed its check. With La, Al and Y, mean shifts from the blank were 0.37 V off, where predicting no shift gives 0.29, though the three came out in the measured order. From the stack with no layer, which wasn't the check's zero, they were 0.20 V off. The measured values were interpolated or scaled from other doses, and the other elements and quantities are unchecked at this one. No measured shift was compared for W. No measured shift was compared for Zr.", "limits": "There is no silicon channel, gate metal or fixed charge, and the layer was put at the interface by hand. The potentials have no explicit long-range electrostatics. PET-MAD's energies favour large dipoles more than r²SCAN's do, so it probably exaggerates differences between layers. The slab's free faces can set its gap. The melt's height is fixed by an assumed volume for each oxide, which the added thickness mostly repeats.", "note": "This is one small glass. Its step scatters from glass to glass by 0.6 to 1.2 V, depending on the layer, so only the mean of many is a prediction. A state's shares are as the DFT code divides it among the atoms, and another division would give other shares.", "zero_of_the_shifts": "The blank only adds HfO₂ to HfO₂, which should shift nothing, yet its vacuum step lies 0.41 ± 0.05 V from that of the stack with no layer, for an unknown cause. So the zero of these shifts is unsure by about that much, and those from the blank were mostly more negative than the measured ones. This layer's mean shift is negative from the blank and positive from the stack with no layer, so the calculation doesn't show which way it moves a threshold.", "threshold_shift_of_all_cells_V": {"mean": -0.16, "standard_error": 0.068, "cells": 128, "mean_from_the_stack_with_no_layer": 0.25}, "r2SCAN": {"vacuum_step_hafnia_less_silica_eV": -0.631, "slab_gap_eV": 3.365, "highest_filled_state_shares": {"Si": 0.0, "O": 0.95, "Hf": 0.05, "W": 0.0, "Zr": 0.0}, "lowest_empty_state_shares": {"Si": 0.0, "O": 0.37, "Hf": 0.01, "W": 0.5, "Zr": 0.12}, "threshold_shift_V": -0.632, "largest_force_left_eV_per_angstrom": 0.088, "dopants": {"W": {"effective_coordination_number": 4.37, "oxygen_bond_angstrom": 1.824, "share_of_its_oxygens_on_Si": 0.0, "share_of_its_oxygens_on_Hf": 0.23}, "Zr": {"effective_coordination_number": 5.07, "oxygen_bond_angstrom": 2.067, "share_of_its_oxygens_on_Si": 0.0, "share_of_its_oxygens_on_Hf": 0.27}}, "Si_O_Si_bridges": 48, "oxygens_on_one_Si": 0, "O_O_bonds": 0}, "structure_from_the_learned_potentials": {"cell_angstrom": [10.5, 10.5, 32.0], "elements": "Si Si O O Si O Si O Si Si O O O O O O Si O O Si O O Si O O O O O Si O O O O Si O O Si Si O O Si O Si Si O O Si Si O O O O O O Si O O O O O O O Si O O Si O Si Si O O Si O O O Hf Hf O Hf Hf O Hf Hf O O O O O O Hf O O O O O O O O O Hf Hf O O O Hf Hf O O O Hf O O O O Hf O Hf O O Hf Hf O Hf Hf Hf Hf O O O O O Hf O Hf O O O O O Hf O O O Hf O O O O O O W W O O Zr O O O O Zr O W O O Zr O O W O O O Zr O O O O O W O Zr O Zr W O O O", "tags": "101011110001111000100001101100000001100111100011101010011100011000010001112212221112122122111221222121121112122221211122121121211122221121211122111111111111111111111111111111111111111111", "positions_angstrom": [[0.848, 4.133, 11.858], [3.743, 7.962, 6.294], [9.427, 7.847, 12.952], [6.683, 7.696, 8.189], [9.19, 6.433, 12.044], [1.208, 7.806, 9.635], [6.211, 9.673, 12.156], [2.712, 5.625, 9.348], [7.82, 4.75, 7.347], [2.595, 2.684, 7.623], [5.491, 1.182, 6.46], [2.499, 0.892, 12.693], [4.96, 5.518, 12.632], [5.175, 0.245, 12.864], [6.035, 9.884, 10.542], [7.615, 5.301, 8.865], [2.109, 6.927, 8.603], [10.08, 1.79, 8.46], [6.065, 6.725, 10.571], [6.416, 6.373, 9.073], [4.412, 10.348, 8.422], [3.906, 3.559, 7.943], [4.159, 0.345, 6.886], [7.801, 9.933, 12.495], [5.862, 8.144, 12.613], [9.396, 4.462, 7.184], [4.29, 2.851, 12.745], [4.219, 1.224, 10.672], [6.806, 7.455, 6.577], [1.114, 6.364, 7.471], [6.284, 1.548, 8.957], [2.072, 2.208, 9.06], [2.573, 7.153, 5.442], [4.028, 4.717, 9.064], [5.128, 5.672, 8.411], [0.377, 3.669, 10.366], [10.093, 8.067, 9.727], [6.64, 1.864, 7.391], [7.368, 5.939, 6.322], [10.308, 5.285, 12.357], [0.92, 1.19, 12.426], [0.654, 2.802, 12.858], [9.35, 9.449, 12.347], [9.496, 8.738, 6.649], [3.752, 9.564, 5.994], [1.523, 3.654, 6.95], [4.043, 1.295, 12.287], [0.588, 2.206, 9.651], [4.483, 4.122, 10.483], [0.493, 5.216, 5.254], [7.662, 6.033, 12.435], [6.892, 3.44, 7.114], [2.403, 4.591, 12.035], [9.544, 8.254, 8.21], [1.056, 6.641, 5.879], [9.364, 6.809, 10.476], [9.758, 9.28, 10.766], [0.581, 1.139, 10.845], [3.296, 7.754, 7.858], [2.926, 1.389, 6.733], [8.011, 1.134, 6.994], [10.378, 0.057, 13.008], [4.026, 4.298, 12.029], [10.473, 7.84, 5.697], [5.292, 7.533, 5.961], [9.605, 1.288, 6.966], [10.063, 10.273, 6.584], [5.248, 0.496, 9.653], [0.107, 3.94, 6.246], [7.954, 8.522, 6.107], [10.096, 2.412, 5.857], [6.126, 6.587, 12.174], [3.177, 2.352, 22.894], [9.518, 0.8, 18.387], [1.852, 4.076, 24.929], [8.572, 0.575, 26.311], [6.959, 2.134, 21.351], [4.57, 7.581, 24.736], [3.325, 0.577, 26.32], [5.986, 2.327, 25.21], [5.679, 9.34, 23.117], [1.719, 9.333, 21.395], [1.662, 2.32, 21.428], [9.823, 4.079, 24.725], [0.122, 4.169, 21.073], [9.822, 0.578, 24.729], [4.621, 2.331, 26.687], [2.41, 2.843, 15.644], [4.571, 0.581, 24.733], [0.739, 5.827, 25.211], [8.104, 0.512, 21.055], [0.914, 2.396, 19.363], [5.598, 0.498, 21.177], [9.82, 7.578, 24.726], [1.851, 7.579, 24.93], [6.164, 4.335, 17.294], [9.869, 2.33, 26.685], [7.429, 9.328, 26.734], [7.428, 5.823, 26.74], [6.857, 9.333, 21.409], [5.986, 9.327, 25.213], [8.525, 3.424, 18.209], [2.847, 7.58, 21.074], [2.178, 2.328, 26.746], [9.577, 7.57, 22.578], [9.522, 0.51, 22.579], [3.16, 5.844, 22.892], [2.18, 9.328, 26.745], [0.456, 9.309, 23.036], [3.324, 7.578, 26.322], [7.101, 0.577, 24.919], [4.571, 4.085, 24.735], [1.851, 0.578, 24.932], [3.163, 9.345, 22.866], [0.738, 2.327, 25.214], [5.7, 2.455, 22.931], [6.897, 5.864, 21.438], [8.422, 5.866, 22.842], [9.87, 9.324, 26.685], [8.575, 7.574, 26.312], [9.384, 4.048, 22.652], [7.428, 2.325, 26.734], [4.238, 0.595, 22.628], [4.252, 7.594, 22.651], [0.737, 9.327, 25.214], [1.692, 5.863, 21.401], [7.101, 4.077, 24.92], [5.65, 7.586, 21.254], [0.493, 4.138, 17.141], [1.4, 5.736, 19.322], [7.098, 7.575, 24.927], [3.324, 4.077, 26.321], [9.87, 5.825, 26.682], [8.574, 4.075, 26.31], [2.692, 4.064, 21.153], [0.314, 0.517, 21.014], [4.621, 5.828, 26.697], [8.406, 9.261, 22.818], [2.178, 5.828, 26.741], [4.23, 4.13, 22.587], [8.18, 7.553, 20.942], [0.361, 7.625, 20.98], [4.623, 9.33, 26.691], [5.984, 5.825, 25.218], [6.336, 2.289, 19.295], [2.794, 0.626, 21.108], [0.052, 7.284, 16.465], [2.694, 1.23, 18.105], [8.42, 2.238, 22.854], [3.536, 4.043, 18.093], [7.961, 7.651, 18.85], [1.843, 7.244, 15.593], [1.504, 8.516, 14.499], [2.317, 7.62, 17.35], [0.201, 3.996, 15.246], [0.813, 0.236, 16.876], [7.844, 4.01, 21.177], [5.692, 5.745, 23.105], [1.58, 5.612, 14.854], [9.366, 0.536, 16.177], [1.379, 9.477, 19.256], [0.771, 0.638, 18.65], [6.675, 6.985, 14.846], [9.433, 6.18, 18.808], [0.672, 7.488, 18.562], [7.543, 7.45, 17.074], [5.223, 4.655, 20.78], [6.966, 2.735, 17.698], [9.432, 8.665, 18.632], [6.905, 6.048, 19.332], [4.943, 6.892, 17.681], [10.33, 4.356, 18.957], [8.932, 9.339, 15.275], [5.492, 9.276, 16.127], [0.449, 5.884, 23.046], [9.852, 2.162, 15.222], [6.834, 8.959, 19.294], [5.405, 7.585, 16.021], [7.518, 1.408, 16.622], [8.744, 7.31, 15.321], [9.293, 5.389, 14.991], [5.098, 5.246, 18.768], [3.365, 2.544, 17.092], [3.819, 7.22, 15.219], [0.431, 2.323, 23.031], [5.038, 2.108, 16.741]]}, "structure_after_r2SCAN": {"cell_angstrom": [10.5, 10.5, 32.0], "elements": "Si Si O O Si O Si O Si Si O O O O O O Si O O Si O O Si O O O O O Si O O O O Si O O Si Si O O Si O Si Si O O Si Si O O O O O O Si O O O O O O O Si O O Si O Si Si O O Si O O O Hf Hf O Hf Hf O Hf Hf O O O O O O Hf O O O O O O O O O Hf Hf O O O Hf Hf O O O Hf O O O O Hf O Hf O O Hf Hf O Hf Hf Hf Hf O O O O O Hf O Hf O O O O O Hf O O O Hf O O O O O O W W O O Zr O O O O Zr O W O O Zr O O W O O O Zr O O O O O W O Zr O Zr W O O O", "tags": "101011110001111000100001101100000001100111100011101010011100011000010001112212221112122122111221222121121112122221211122121121211122221121211122111111111111111111111111111111111111111111", "positions_angstrom": [[0.863, 4.074, 11.885], [3.743, 7.962, 6.294], [9.462, 7.789, 12.908], [6.683, 7.696, 8.189], [9.227, 6.388, 12.016], [1.223, 7.827, 9.623], [6.24, 9.633, 12.153], [2.71, 5.624, 9.347], [7.82, 4.75, 7.347], [2.595, 2.684, 7.623], [5.491, 1.182, 6.46], [2.523, 0.841, 12.685], [4.991, 5.466, 12.623], [5.201, 0.2, 12.861], [6.062, 9.867, 10.539], [7.615, 5.301, 8.865], [2.109, 6.927, 8.603], [10.08, 1.79, 8.46], [6.081, 6.707, 10.576], [6.416, 6.373, 9.073], [4.412, 10.348, 8.422], [3.906, 3.559, 7.943], [4.159, 0.345, 6.886], [7.825, 9.887, 12.502], [5.896, 8.105, 12.614], [9.396, 4.462, 7.184], [4.324, 2.805, 12.738], [4.231, 1.19, 10.675], [6.806, 7.455, 6.577], [1.114, 6.364, 7.471], [6.284, 1.548, 8.957], [2.072, 2.208, 9.06], [2.573, 7.153, 5.442], [4.028, 4.717, 9.064], [5.128, 5.672, 8.411], [0.376, 3.621, 10.396], [10.102, 8.042, 9.717], [6.64, 1.864, 7.391], [7.368, 5.939, 6.322], [10.338, 5.244, 12.36], [0.94, 1.123, 12.422], [0.656, 2.732, 12.872], [9.366, 9.38, 12.337], [9.496, 8.738, 6.649], [3.752, 9.564, 5.994], [1.523, 3.654, 6.95], [4.068, 1.248, 12.29], [0.593, 2.176, 9.661], [4.48, 4.099, 10.473], [0.493, 5.216, 5.254], [7.697, 5.982, 12.394], [6.892, 3.44, 7.114], [2.421, 4.521, 12.05], [9.544, 8.254, 8.21], [1.056, 6.641, 5.879], [9.418, 6.752, 10.445], [9.735, 9.247, 10.744], [0.609, 1.089, 10.838], [3.296, 7.754, 7.858], [2.926, 1.389, 6.733], [8.011, 1.134, 6.994], [10.414, -0.029, 12.993], [4.048, 4.251, 12.029], [10.473, 7.84, 5.697], [5.292, 7.533, 5.961], [9.605, 1.288, 6.966], [10.063, 10.273, 6.584], [5.264, 0.477, 9.655], [0.107, 3.94, 6.246], [7.954, 8.522, 6.107], [10.096, 2.412, 5.857], [6.157, 6.544, 12.181], [2.97, 2.221, 22.922], [9.458, 0.617, 18.396], [1.624, 3.958, 24.942], [8.344, 0.457, 26.324], [6.772, 2.019, 21.369], [4.342, 7.463, 24.749], [3.097, 0.46, 26.334], [5.758, 2.209, 25.224], [5.481, 9.222, 23.109], [1.54, 9.211, 21.432], [1.48, 2.193, 21.473], [9.595, 3.962, 24.738], [-0.05, 4.012, 21.085], [9.594, 0.46, 24.742], [4.393, 2.213, 26.7], [2.294, 2.637, 15.598], [4.343, 0.463, 24.746], [0.511, 5.71, 25.224], [7.932, 0.41, 21.049], [0.836, 2.251, 19.373], [5.426, 0.376, 21.179], [9.592, 7.461, 24.739], [1.623, 7.462, 24.944], [6.138, 4.154, 17.261], [9.641, 2.212, 26.698], [7.201, 9.21, 26.748], [7.2, 5.705, 26.753], [6.677, 9.22, 21.392], [5.758, 9.21, 25.226], [8.454, 3.209, 18.272], [2.684, 7.465, 21.095], [1.95, 2.21, 26.76], [9.396, 7.443, 22.588], [9.326, 0.391, 22.586], [2.968, 5.73, 22.909], [1.952, 9.21, 26.759], [0.248, 9.182, 23.05], [3.096, 7.46, 26.336], [6.873, 0.459, 24.932], [4.343, 3.967, 24.748], [1.623, 0.46, 24.946], [2.966, 9.225, 22.893], [0.51, 2.209, 25.228], [5.49, 2.338, 22.931], [6.718, 5.741, 21.459], [8.225, 5.752, 22.861], [9.642, 9.206, 26.698], [8.347, 7.456, 26.325], [9.19, 3.922, 22.665], [7.2, 2.207, 26.747], [4.053, 0.471, 22.635], [4.08, 7.478, 22.657], [0.509, 9.209, 25.227], [1.524, 5.745, 21.432], [6.873, 3.96, 24.934], [5.498, 7.468, 21.26], [0.414, 3.923, 17.172], [1.295, 5.591, 19.341], [6.87, 7.458, 24.94], [3.096, 3.959, 26.335], [9.642, 5.707, 26.695], [8.346, 3.957, 26.323], [2.511, 3.936, 21.183], [0.156, 0.401, 21.046], [4.393, 5.71, 26.71], [8.205, 9.131, 22.797], [1.95, 5.71, 26.755], [4.033, 4.007, 22.605], [8.045, 7.406, 20.927], [0.204, 7.495, 20.993], [4.395, 9.212, 26.705], [5.756, 5.707, 25.232], [6.181, 2.178, 19.285], [2.626, 0.498, 21.116], [0.035, 7.047, 16.507], [2.647, 1.082, 18.114], [8.21, 2.111, 22.873], [3.452, 3.88, 17.997], [7.869, 7.477, 18.881], [1.836, 7.037, 15.636], [1.487, 8.286, 14.519], [2.267, 7.493, 17.391], [0.18, 3.778, 15.276], [0.764, 0.102, 16.873], [7.664, 3.887, 21.203], [5.49, 5.627, 23.109], [1.572, 5.399, 14.915], [9.304, 0.345, 16.201], [1.249, 9.338, 19.276], [0.716, 0.51, 18.648], [6.651, 6.793, 14.821], [9.331, 6.022, 18.828], [0.602, 7.344, 18.57], [7.426, 7.198, 17.087], [5.049, 4.518, 20.79], [6.902, 2.557, 17.704], [9.32, 8.489, 18.538], [6.781, 5.879, 19.35], [4.858, 6.675, 17.703], [10.235, 4.204, 18.978], [8.921, 9.112, 15.336], [5.459, 9.047, 16.145], [0.245, 5.75, 23.05], [9.8, 1.966, 15.232], [6.741, 8.804, 19.269], [5.403, 7.355, 16.058], [7.453, 1.211, 16.644], [8.7, 7.085, 15.392], [9.282, 5.204, 14.996], [5.019, 5.021, 18.762], [3.288, 2.363, 17.034], [3.805, 6.988, 15.256], [0.215, 2.207, 23.05], [4.958, 1.944, 16.67]]}, "run_times": ["melt and quench of 2 cells with the learned potential PET-MAD, 64 runs (186 atoms): 4,592 to 6,851 s each on 4 vCPUs (AMD EPYC).", "r²SCAN relaxation, 128 runs (186 atoms): 148 to 1,033 s each on 16 vCPUs (AMD EPYC, Intel Xeon).", "HSE06 single point, 4 runs (186 atoms): 611 to 1,264 s each on 16 vCPUs (AMD EPYC, Intel Xeon)."]}